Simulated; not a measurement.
{"material": "amorphous SiO₂/largely crystalline HfO₂ with an oxide layer of 75% Sm and 25% Al", "family": "dipole layers between amorphous silica and largely crystalline hafnia", "design": {"dopant": "Sm", "codopant": "Al", "share": 25}, "added_cations_1e14_per_cm2": {"Al": 1.81, "Sm": 5.44}, "method": "Learned potentials made this structure. NEP89 quenched the two films, and PET-MAD relaxed them, and then, with every mass set to 25 u, melted the middle of the stack at 5000 K, held it at 3200 K for 4.5 ps, cooled it to 1400 K in 9 ps and then to 100 K, and relaxed it. r²SCAN in our DFT code at 500 eV (PAW, Γ point, dipole correction) then relaxed it for up to 12 steps, towards 0.12 eV/Å. Atoms tagged 0 stayed where the potentials put them, and those tagged 2 moved as one body. The undoped stacks' and crystalline oxides' values were calculated beforehand in our DFT code, with the same PAW files. A threshold shift is the vacuum step of a blank, which is the same stack with a layer of HfO₂, less this stack's. The learned potential is poor for open 4f shells, so it melted Y in place of Sm, and only the DFT relaxation tells the two apart. There Sm is trivalent, with its 4f electrons held in the core, so their levels are left out of the gap.", "check_against_measurements": "This method missed its check: for six elements, differences between mean shifts were 0.32 V off, where 0.25 was allowed and predicting no change gives 0.44. That supports a large change's direction, and not its size. The other quantities are unchecked. Measured with Al alone, in other stacks: +40 mV for each 10¹⁴/cm² (Suarez-Segovia et al., IEEE Electron Device Letters), and +0.12 V for 0.56 nm of its oxide (Zheng et al., IEEE Transactions on Electron Devices, 2022). No measured shift was compared for Sm.", "limits": "There is no silicon channel, gate metal or fixed charge, and the layer was put at the interface by hand. The potentials have no explicit long-range electrostatics. PET-MAD's energies favour large dipoles more than r²SCAN's do, so it probably exaggerates differences between layers. The slab's free faces can set its gap. The melt's height is fixed by an assumed volume for each oxide, which the added thickness mostly repeats.", "note": "This is one small glass. Its step scatters from glass to glass by 0.6 to 1.2 V, depending on the layer, so only the mean of many is a prediction. A state's shares are as our DFT code divides it among the atoms, and another division would give other shares.", "caution": "Some of these results are doubtful; see the notes after them.", "zero_of_the_shifts": "The blank only adds HfO₂ to HfO₂, which should shift nothing, yet its vacuum step lies 0.26 ± 0.05 V from that of the stack with no layer, for an unknown cause. So the zero of these shifts is unsure by about that much, and those from the blank were mostly more negative than the measured ones.", "threshold_shift_of_all_cells_V": {"mean": -0.41, "standard_error": 0.08, "cells": 128, "mean_from_the_stack_with_no_layer": -0.145}, "r2SCAN": {"vacuum_step_hafnia_less_silica_eV": -1.924, "slab_gap_eV": 3.689, "highest_filled_state_shares": {"O": 0.95, "Si": 0.02, "Hf": 0.0, "Al": 0.0, "Sm": 0.03}, "lowest_empty_state_shares": {"O": 0.4, "Si": 0.0, "Hf": 0.59, "Al": 0.01, "Sm": 0.0}, "threshold_shift_V": 0.634, "largest_force_left_eV_per_angstrom": 0.218, "dopants": {"Al": {"effective_coordination_number": 4.29, "oxygen_bond_angstrom": 1.814, "share_of_its_oxygens_on_Si": 0.0, "share_of_its_oxygens_on_Hf": 0.89}, "Sm": {"effective_coordination_number": 4.92, "oxygen_bond_angstrom": 2.305, "share_of_its_oxygens_on_Si": 0.57, "share_of_its_oxygens_on_Hf": 0.43}}, "Si_O_Si_bridges": 42, "oxygens_on_one_Si": 12, "O_O_bonds": 0}, "structure_from_the_learned_potentials": {"cell_angstrom": [10.5, 10.5, 29.0], "elements": "O Si O Si O O O Si Si Si Si O O O O O O O Si O O O O O O O O Si Si O O O Si Si Si Si O O O O O Si O Si Si O O Si O O O Si Si Si O O Si O O O O O O O O O O Si Si O O Si O O O Hf Hf O O O O Hf Hf O O Hf O O O Hf Hf O Hf O O O O O O Hf Hf Hf O Hf Hf O O O O O O O O O Hf Hf Hf O O O O Hf Hf O O O Hf O O Hf O Hf Hf O Hf O O O O Hf O O O O Al O Sm Al Sm O Sm O Sm O Sm O O O O O O O O Sm", "tags": "00011100100010000111001100100010110000110000111000011111110011111011111012211122112222122111112111222211121111111112222122222211112121212212222211111111111111111111", "positions_angstrom": [[5.39, 8.342, 5.724], [2.246, 3.444, 5.807], [2.34, 6.485, 7.791], [3.64, 9.12, 10.677], [8.983, 5.197, 10.565], [3.12, 7.196, 17.043], [1.194, 2.421, 5.09], [0.856, 8.887, 6.306], [7.665, 4.362, 10.038], [4.861, 2.137, 6.422], [2.404, 6.354, 6.162], [0.125, 1.775, 7.415], [9.644, 9.272, 10.382], [1.341, 10.381, 5.868], [5.27, 7.155, 8.039], [6.27, 3.005, 6.434], [5.158, 4.375, 8.282], [3.71, 3.84, 10.133], [1.993, 1.0, 10.904], [4.692, 5.266, 15.784], [3.773, 2.955, 5.515], [7.704, 4.504, 8.318], [6.544, 1.35, 12.448], [1.562, 3.697, 13.759], [3.962, 6.274, 5.794], [1.108, 8.76, 7.903], [2.508, 8.182, 9.917], [6.443, 4.4, 7.287], [5.823, 9.786, 6.337], [7.312, 9.922, 5.748], [7.537, 0.301, 10.21], [1.628, 7.661, 5.567], [4.622, 3.708, 16.206], [4.549, 4.966, 11.05], [0.986, 2.712, 8.395], [5.941, 8.342, 8.895], [6.418, 5.698, 6.295], [5.719, 9.681, 7.966], [3.257, 0.173, 10.346], [0.74, 8.014, 12.251], [4.353, 1.982, 7.973], [0.433, 1.247, 5.911], [5.031, 0.62, 5.864], [8.786, 10.09, 6.301], [10.38, 9.32, 11.886], [5.134, 8.76, 10.201], [3.548, 8.952, 12.254], [1.553, 7.498, 8.805], [9.752, 8.802, 6.038], [9.444, 0.815, 5.449], [1.853, 4.984, 5.472], [2.214, 3.75, 12.262], [0.061, 5.084, 10.146], [4.339, 6.835, 15.952], [0.891, 0.134, 11.677], [2.436, 2.158, 11.996], [6.925, 1.621, 10.913], [4.1, 6.457, 11.027], [0.121, 3.906, 9.042], [8.699, 10.322, 7.916], [7.532, 8.3, 9.196], [6.201, 4.808, 10.747], [3.659, 4.511, 12.467], [0.492, 6.531, 9.565], [1.488, 1.825, 9.619], [2.088, 3.343, 7.406], [1.117, 4.645, 11.38], [8.406, 9.692, 9.424], [4.696, 3.036, 9.125], [7.972, 2.875, 10.648], [5.643, 2.153, 10.07], [5.295, 6.881, 6.437], [6.02, 7.617, 20.234], [7.683, 0.611, 23.906], [7.354, 9.361, 22.093], [4.693, 6.003, 19.869], [7.443, 0.661, 17.969], [0.665, 7.535, 20.34], [10.123, 0.616, 23.855], [4.826, 9.367, 21.897], [3.566, 9.691, 18.12], [1.719, 4.097, 18.169], [0.992, 4.11, 22.382], [2.432, 4.109, 23.908], [4.873, 7.615, 23.855], [8.828, 5.861, 23.482], [8.683, 0.564, 19.835], [7.682, 4.11, 23.91], [2.105, 2.36, 22.094], [9.654, 2.431, 19.825], [7.102, 7.501, 17.879], [9.362, 5.7, 14.762], [9.973, 6.548, 16.359], [3.628, 0.519, 20.317], [2.433, 0.61, 23.908], [4.709, 2.703, 14.922], [9.397, 10.495, 17.452], [0.744, 0.671, 20.288], [7.355, 2.362, 22.094], [3.577, 5.86, 23.483], [3.578, 9.359, 23.481], [6.242, 4.112, 22.383], [0.527, 2.248, 18.272], [9.736, 5.943, 19.754], [9.938, 9.438, 19.742], [2.105, 9.361, 22.093], [5.639, 7.65, 16.445], [3.577, 7.789, 20.027], [8.468, 5.664, 17.957], [5.93, 1.069, 19.597], [10.22, 1.598, 15.256], [0.599, 4.142, 20.052], [3.054, 3.452, 16.651], [8.525, 4.191, 20.114], [7.092, 4.166, 18.576], [0.991, 0.611, 22.382], [8.828, 2.361, 23.483], [10.123, 4.116, 23.852], [10.077, 2.368, 21.898], [8.281, 2.537, 18.163], [7.683, 7.61, 23.907], [0.992, 7.611, 22.38], [8.828, 9.36, 23.482], [2.432, 7.609, 23.906], [10.076, 9.37, 21.896], [10.076, 5.87, 21.896], [4.867, 9.47, 19.675], [1.072, 9.298, 18.544], [5.937, 5.848, 18.325], [2.094, 7.538, 18.766], [2.105, 5.859, 22.093], [2.247, 0.691, 18.865], [6.242, 7.611, 22.382], [0.485, 4.396, 16.506], [6.242, 0.61, 22.381], [5.626, 3.974, 20.133], [7.355, 5.86, 22.096], [10.124, 7.616, 23.852], [6.551, 9.385, 18.415], [3.578, 2.36, 23.484], [4.827, 2.366, 21.899], [4.872, 4.115, 23.854], [4.873, 0.612, 23.854], [4.826, 5.869, 21.898], [0.067, 1.214, 16.901], [3.665, 0.171, 14.757], [10.122, 3.766, 14.672], [4.565, 2.189, 20.064], [2.537, 1.967, 14.972], [5.776, 3.288, 17.268], [2.675, 7.11, 12.588], [7.169, 0.406, 15.952], [5.704, 0.848, 14.332], [0.487, 8.221, 15.761], [2.582, 9.165, 15.929], [9.365, 9.65, 13.118], [0.587, 6.174, 18.217], [1.772, 0.696, 16.715], [3.086, 2.608, 19.097], [3.598, 7.456, 14.649], [2.961, 5.46, 19.042], [8.42, 7.886, 16.434], [8.775, 7.804, 19.383], [9.136, 9.651, 15.215]]}, "structure_after_r2SCAN": {"cell_angstrom": [10.5, 10.5, 29.0], "elements": "O Si O Si O O O Si Si Si Si O O O O O O O Si O O O O O O O O Si Si O O O Si Si Si Si O O O O O Si O Si Si O O Si O O O Si Si Si O O Si O O O O O O O O O O Si Si O O Si O O O Hf Hf O O O O Hf Hf O O Hf O O O Hf Hf O Hf O O O O O O Hf Hf Hf O Hf Hf O O O O O O O O O Hf Hf Hf O O O O Hf Hf O O O Hf O O Hf O Hf Hf O Hf O O O O Hf O O O O Al O Sm Al Sm O Sm O Sm O Sm O O O O O O O O Sm", "tags": "00011100100010000111001100100010110000110000111000011111110011111011111012211122112222122111112111222211121111111112222122222211112121212212222211111111111111111111", "positions_angstrom": [[5.39, 8.342, 5.724], [2.246, 3.444, 5.807], [2.34, 6.485, 7.791], [3.672, 9.132, 10.706], [8.974, 5.188, 10.559], [2.296, 6.795, 16.767], [1.194, 2.421, 5.09], [0.856, 8.887, 6.306], [7.67, 4.311, 10.052], [4.861, 2.137, 6.422], [2.404, 6.354, 6.162], [0.125, 1.775, 7.415], [9.735, 9.242, 10.23], [1.341, 10.381, 5.868], [5.27, 7.155, 8.039], [6.27, 3.005, 6.434], [5.158, 4.375, 8.282], [3.807, 3.651, 10.197], [1.914, 1.016, 10.92], [3.975, 4.92, 15.523], [3.773, 2.955, 5.515], [7.704, 4.504, 8.318], [6.35, 1.316, 12.344], [1.08, 3.722, 13.508], [3.962, 6.274, 5.794], [1.108, 8.76, 7.903], [2.502, 8.183, 9.966], [6.443, 4.4, 7.287], [5.823, 9.786, 6.337], [7.312, 9.922, 5.748], [7.638, 0.261, 10.267], [1.628, 7.661, 5.567], [3.808, 3.344, 15.878], [4.55, 4.871, 11.041], [0.986, 2.712, 8.395], [5.941, 8.342, 8.895], [6.418, 5.698, 6.295], [5.719, 9.681, 7.966], [3.228, 0.184, 10.486], [0.646, 8.116, 12.236], [4.353, 1.982, 7.973], [0.433, 1.247, 5.911], [5.031, 0.62, 5.864], [8.786, 10.09, 6.301], [10.253, 9.362, 11.799], [5.146, 8.796, 10.194], [3.701, 8.883, 12.279], [1.553, 7.498, 8.805], [9.752, 8.802, 6.038], [9.444, 0.815, 5.449], [1.853, 4.984, 5.472], [2.069, 3.78, 12.237], [0.034, 5.123, 10.081], [3.561, 6.474, 15.728], [0.755, 0.223, 11.705], [2.337, 2.178, 12.006], [6.97, 1.581, 10.898], [4.155, 6.352, 10.813], [0.121, 3.906, 9.042], [8.699, 10.322, 7.916], [7.529, 8.288, 9.194], [6.222, 4.708, 10.803], [3.524, 4.533, 12.43], [0.435, 6.582, 9.524], [1.48, 1.801, 9.6], [2.088, 3.343, 7.406], [1.189, 4.774, 11.223], [8.427, 9.668, 9.391], [4.78, 3.006, 9.095], [8.055, 2.854, 10.752], [5.891, 2.144, 9.836], [5.295, 6.881, 6.437], [5.108, 7.327, 19.855], [6.728, 0.327, 23.522], [6.4, 9.077, 21.709], [3.772, 5.717, 19.49], [6.496, 0.4, 17.582], [-0.249, 7.218, 19.964], [9.168, 0.332, 23.471], [3.871, 9.083, 21.512], [2.726, 9.485, 17.702], [0.827, 3.812, 17.752], [0.037, 3.827, 21.997], [1.477, 3.826, 23.524], [3.918, 7.332, 23.471], [7.873, 5.577, 23.097], [7.766, 0.265, 19.451], [6.728, 3.827, 23.526], [1.15, 2.077, 21.71], [8.743, 2.134, 19.45], [6.241, 7.202, 17.603], [8.334, 5.35, 14.394], [9.03, 6.113, 16.01], [2.71, 0.227, 19.941], [1.478, 0.326, 23.524], [3.9, 2.342, 14.602], [8.522, 10.256, 17.09], [-0.183, 0.385, 19.886], [6.4, 2.078, 21.71], [2.622, 5.576, 23.098], [2.623, 9.075, 23.097], [5.287, 3.828, 21.999], [-0.384, 2.03, 17.894], [8.829, 5.605, 19.4], [9.033, 9.168, 19.322], [1.15, 9.077, 21.709], [4.792, 7.379, 16.209], [2.674, 7.515, 19.602], [7.583, 5.328, 17.632], [5.016, 0.787, 19.25], [9.379, 1.456, 14.879], [-0.336, 3.853, 19.708], [2.229, 3.179, 16.316], [7.587, 3.875, 19.789], [6.189, 3.851, 18.246], [0.036, 0.327, 21.998], [7.874, 2.078, 23.099], [9.168, 3.832, 23.468], [9.122, 2.084, 21.513], [7.408, 2.245, 17.806], [6.728, 7.327, 23.523], [0.037, 7.327, 21.996], [7.873, 9.077, 23.098], [1.477, 7.326, 23.522], [9.121, 9.086, 21.512], [9.121, 5.586, 21.512], [3.959, 9.201, 19.27], [0.212, 8.971, 18.158], [5.062, 5.528, 17.993], [1.154, 7.172, 18.417], [1.15, 5.576, 21.709], [1.347, 0.398, 18.474], [5.287, 7.327, 21.998], [-0.351, 4.141, 16.027], [5.286, 0.326, 21.997], [4.694, 3.675, 19.78], [6.4, 5.576, 21.711], [9.168, 7.332, 23.468], [5.703, 9.116, 18.097], [2.622, 2.076, 23.099], [3.872, 2.083, 21.515], [3.918, 3.831, 23.47], [3.918, 0.329, 23.47], [3.871, 5.586, 21.514], [-0.868, 1.031, 16.525], [2.74, -0.163, 14.388], [9.327, 3.527, 13.993], [3.634, 1.901, 19.685], [1.625, 1.661, 14.598], [4.909, 2.865, 16.981], [2.505, 6.969, 12.272], [6.255, 0.055, 15.592], [4.847, 0.392, 13.826], [-0.424, 7.773, 15.456], [1.672, 8.801, 15.585], [9.075, 9.639, 12.858], [-0.316, 5.792, 17.863], [0.808, 0.408, 16.375], [2.163, 2.314, 18.729], [2.891, 7.118, 14.416], [2.022, 5.133, 18.759], [7.533, 7.533, 16.136], [7.899, 7.507, 19.042], [8.328, 9.308, 14.901]]}, "notes_on_the_results": {"known_limit": "Where our DFT code holds a lanthanide's 4f shell in the core, it uses pslibrary's PAW files with an added f projector. That projector was set by agreement with VASP, so a repeat in VASP isn't wholly independent. "}, "run_times": ["melt and quench of 2 cells with the learned potential PET-MAD, 64 runs (164 atoms): 2,030 to 4,439 s each on 4 vCPUs (AMD EPYC, Intel Xeon).", "r²SCAN relaxation in our DFT code, 128 runs (164 atoms): 111 to 1,265 s each on 16 vCPUs (AMD EPYC, Intel Xeon).", "HSE06 single point in our DFT code, 4 runs (164 atoms): 467 to 897 s each on 16 vCPUs (AMD EPYC, Intel Xeon)."]}